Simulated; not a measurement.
{"formula": "Mg6FeO8", "space_group": "Fm-3m", "property": "band gap", "method": {"name": "HSE06, without phonons or spin–orbit coupling", "program": "dft", "known_error": "In our tests on 44 magnetic insulators of 3d metals, HSE06 missed the measured gap, mostly an edge of absorption, by 0.7 eV on average, and was usually too wide."}, "notes": ["Whether the gap is direct is judged in the zone of the magnetic cell, which is twice as large as the crystal's primitive cell and folds its bands.", "Excitations within a partly filled d shell can absorb light far below this gap.", "The remaining notes are on the crystal's structure and ground state.", "r²SCAN+U can choose the wrong magnetic order, or give one to a crystal that really has none."], "structure": {"cell": {"a": 8.35}, "sites": [["Mg", "24d", 0, 0.25, 0.25], ["Fe", "4a", 0, 0, 0], ["O", "8c", 0.25, 0.25, 0.25], ["O", "24e", 0.2282, 0, 0]], "relaxed_in": "r²SCAN+U (U = 2.5 eV on Fe)", "starting_structure": "a calculated one, made by putting other elements into a structure from the Materials Project or the Crystallography Open Database and relaxing it with the learned potential PET-OMat"}, "values": {"band_gap_eV": 3.39, "gap_type": "direct", "least_direct_gap_eV": 3.39, "sizes_of_the_largest_moments_within_atomic_spheres_μB": {"Fe": 1.9}}, "ground_state": {"method": "r²SCAN+U", "program": "dft", "energy_above_hull_meV_per_atom": 19, "band_gap_eV": 2.07, "magnetic_order": "antiferromagnetic"}, "run_times": {"this_property": ["HSE06 single point with band energies (30 atoms, 30 k-points, bands at 4 k-points, spin-polarised): 90 s on 16 vCPUs (AMD EPYC)."]}}